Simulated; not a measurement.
{"formula": "Ca2TiTaO6", "space_group": "P2_1/m", "property": "effective masses", "method": {"name": "r²SCAN+U without spin–orbit coupling or phonons, as the bare bands' conductivity masses, averaged over each edge's carriers at 300 K", "program": "The DFT code and BoltzTraP2 26.3.1"}, "notes": ["A carrier's mass is the harmonic mean over directions.", "The distance to the next band is the least at one k-point, among the states within 0.1 eV of the edge.", "Spin–orbit coupling on its heavy atoms can change the masses markedly.", "The moments are held in their order, which a real crystal may have lost at 300 K. Another order, even of nearly the same energy, can halve or double a heavy mass.", "Values are capped at 50 mₑ. A heavier mass is only rough, and the interpolation's noise can make it far too light.", "These masses can depend strongly on the U, and with the same U two codes differed by a quarter in one of our tests. Real carriers in such a crystal may hop as small polarons, which are left out.", "The remaining notes are on the crystal's structure and ground state.", "r²SCAN+U can choose the wrong magnetic order, or give one to a crystal that really has none.", "A U can give moments to a compound with one d electron that really has none, as it does the metal SrVO₃, and VO₂, whose ions really pair."], "caution": "Some of these results are doubtful; see the notes after them.", "structure": {"cell": {"a": 5.478, "b": 7.697, "c": 5.656, "beta": 90.24}, "sites": [["Ca", "2e", 0.0143, 0.25, 0.4382], ["Ca", "2e", 0.4858, 0.25, 0.9547], ["Ti", "2a", 0, 0, 0], ["Ta", "2d", 0.5, 0, 0.5], ["O", "2e", 0.5974, 0.25, 0.5297], ["O", "2e", 0.9083, 0.25, 0.0253], ["O", "4f", 0.2117, 0.0489, 0.6964], ["O", "4f", 0.3058, 0.0507, 0.2136]], "relaxed_in": "r²SCAN+U (U = 1.4 eV on Ti)", "starting_structure": "a calculated one from the Materials Project"}, "values": {"electron_mass_mₑ": 0.91, "electron_masses_by_direction_mₑ": {"along [101]": 0.6, "along b": 0.62, "at 2° from [10−1]": "over 50"}, "electron_density_of_states_mass_mₑ": 2.0, "effective_density_of_conduction_states_at_300_K_per_cm3": 7.1e+19, "distance_to_the_next_conduction_band_of_its_spin_eV": 0.09, "hole_mass_mₑ": 3.4, "hole_masses_by_direction_mₑ": {"at 6° from [10−1]": 1.8, "at 4° from [101]": 3.3, "along b": "over 50"}, "hole_density_of_states_mass_mₑ": 5.4, "effective_density_of_valence_states_at_300_K_per_cm3": 3.2e+20, "distance_to_the_next_valence_band_of_its_spin_eV": 0.0}, "ground_state": {"method": "r²SCAN+U", "program": "dft", "energy_above_hull_meV_per_atom": 0, "magnetic_order": "antiferromagnetic"}, "notes_on_the_results": {"notes": ["Electrons: 0.60 mₑ along [101], 0.62 along b and 390 at 2° from [10−1], with a harmonic mean of 0.91. Their density-of-states mass, with all bands and valleys, is 2.00 mₑ. At the edge's own wavevector, the next band of its spin lies 0.17 eV higher. Among the states within 0.1 eV of the edge, that vertical distance falls to about 0.09 eV.", "Holes: 1.79 mₑ at 6° from [10−1], 3.34 at 4° from [101] and 57 along b, with a harmonic mean of 3.43. Their density-of-states mass, with all bands and valleys, is 5.41 mₑ. At the edge's own wavevector, the next band of its spin lies 0.05 eV lower. Among the states within 0.1 eV of the edge, that vertical distance falls to zero.", "The gap of these bands, 0.89 eV, is well under HSE06's, 1.68, but HSE06 can overstate the gaps of such compounds, so either may be the nearer.", "The magnetic cell is twice as large as the crystal's primitive cell. That folds the bands, so the next band can be the same one, brought from another wavevector."], "on_the_method": {"known_error": "We have no test on magnets or on bands as narrow as its holes', whose masses depend strongly on the functional and the U, and whose real carriers often hop as small polarons."}}, "run_times": {"this_property": ["r²SCAN+U single point with band energies, 5 runs (40 atoms, 90 k-points, spin-polarised): from 67 s (bands at 40 k-points) to 3.3 min (bands at 260 k-points) on 16 vCPUs (AMD EPYC), summing to 13 min.", "BoltzTraP2, band interpolation and Boltzmann transport (40 atoms, 12 bands, 519 irreducible k-points): 5 s on 4 vCPUs (AMD EPYC).", "Together these used 3.4 vCPU-hours."]}}